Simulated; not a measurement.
{"formula": "Tl2CeF6", "space_group": "Immm", "property": "relaxed structure and formation energy", "method": {"name": "r²SCAN", "program": "our DFT code", "known_error": "On oxides and halides in our tests, it missed measured formation enthalpies by 0.07 eV per atom and volumes by 1% on average. Its competing phases and elements may have used any of our builds. Put on one zero, their energies agreed within 0.13 meV per atom in nine of ten, but about one magnetic run in fifty ended in another state."}, "notes": ["A learned potential took the relaxation's first steps, and DFT finished it. No distortion of lower symmetry was looked for, except any that an order of spins or orbitals brings, so the crystal may be unstable against one.", "The values with spin–orbit coupling rest on a further run, with no atom moved. All the others leave it out. In our tests on six compounds, our DFT code and VASP differed by 0.01 eV per atom on average in the coupling's effect on the formation energy.", "The hull is built from a list of measured and predicted phases of these elements, in the same method. Most of those were relaxed by a learned potential and then loosely by DFT, which in a few left the potential's cell as it was.", "Without spin–orbit coupling, which lowers free atoms of Tl, Pb, Bi and Po, the cohesive energy is too high.", "A label such as F1 counts that element's sites, in the structure's order.", "The formation energy is relative to hcp Tl, fcc Ce and F₂ molecules.", "Without spin–orbit coupling, the gap in r²SCAN of a halide of Tl or Pb is typically about 10% too narrow."], "structure": {"cell": {"a": 4.076, "b": 6.4, "c": 12.815}, "sites": [["Tl", "4i", 0, 0, 0.3324], ["Ce", "2a", 0, 0, 0], ["F", "4h", 0, 0.307, 0.5], ["F", "8l", 0, 0.2113, 0.1359]], "relaxed_in": "r²SCAN", "before_relaxation": {"source": "a calculated one, made by putting other elements into a structure from the Materials Project or the Crystallography Open Database and relaxing it with the learned potential PET-OMat", "space_group": "Immm", "cell": {"a": 4.148, "b": 6.47, "c": 13.072}, "sites": [["Tl", "4i", 0, 0, 0.3333], ["Ce", "2a", 0, 0, 0], ["F", "4h", 0, 0.3081, 0.5], ["F", "8l", 0, 0.2113, 0.1335]]}}, "values": {"formation_energy_eV_per_atom": -3.106, "energy_above_hull_meV_per_atom": 0, "cohesive_energy_eV_per_atom": 4.6, "band_gap_eV": 1.53, "gap_is_direct": true, "least_direct_gap_eV": 1.53, "density_g_per_cm3": 6.59, "volume_Å3_per_atom": 18.57, "magnetic_order": "none", "formation_energy_with_spin_orbit_eV_per_atom": -3.063, "band_gap_with_spin_orbit_eV": 1.45, "least_direct_gap_with_spin_orbit_eV": 1.45, "dimensions_of_bonding": 3, "is_polar": false, "nearest_neighbours_Å": {"Ce–F": 2.2, "Tl–F": 2.78}, "neighbours": {"Tl": "8 F (4 at 2.78, 2 at 2.86 and 2 at 2.91 Å) [distorted TlF₈ cube]", "Ce": "8 F (4 at 2.20 and 4 at 2.38 Å) [CeF₈ cube]", "F1": "2 Ce at 2.38 Å (118° apart) and 2 Tl at 2.91 Å", "F2": "1 Ce at 2.20 Å and 3 Tl (2 at 2.78 and 1 at 2.86 Å)"}, "lowest_mixture_of_other_formulas": [{"formula": "Tl3CeF7", "space_group": "Cm", "share_of_atoms": 0.611, "formation_energy_eV_per_atom": -2.885, "structure_is_from": "Alexandria"}, {"formula": "TlCeF5", "space_group": "P2_1/c", "share_of_atoms": 0.389, "formation_energy_eV_per_atom": -3.451, "structure_is_from": "the Materials Project"}], "energy_above_that_mixture_meV_per_atom": 0}, "notes_on_the_results": {"notes": ["Through its 8 F, Tl shares edges with 7 Tl and 5 Ce. Through its 8 F, Ce shares edges with 10 Tl and 2 Ce.", "Another structure of this formula, one from Alexandria in space group P4_2/mnm, lies 53 meV per atom above the crystal.", "No moments survive from a start with parallel spins.", "The band gap is direct, at the zone-boundary point k = (0.5, 0.5, 0.5). The conduction bands are as low at the zone-boundary point k = (0.5, 0, 0.5), to within 0.01 eV. Here k is in the reciprocal axes of the conventional cell."]}, "run_times": {"relaxation_and_ground_state": ["The learned potential PET-MAD, first guess at the structure, which DFT may not use (9 atoms): 14 s on 4 vCPUs (Intel Xeon).", "Our DFT code, r²SCAN single point, 2 runs (9 atoms): 6 s (45 k-points) and 12 s (72 k-points, spin-polarised) on 4 vCPUs (Intel Xeon).", "Our DFT code, r²SCAN relaxation (9 atoms, 72 k-points, 8 steps): 16 s on 4 vCPUs (Intel Xeon).", "Our DFT code, r²SCAN relaxation (9 atoms, 243 k-points, 2 steps): 7 s on 16 vCPUs (Intel Xeon).", "Our DFT code, r²SCAN single point with band energies, 2 runs (9 atoms, 72 k-points): 11 s (bands at 36 k-points) and 19 s (bands at 80 k-points) on 4 vCPUs (Intel Xeon).", "Our DFT code, r²SCAN+SOC single point with band energies (9 atoms, 45 k-points, bands at 11 k-points): 15 s on 4 vCPUs (Intel Xeon).", "Together these used 8.1 vCPU-minutes."]}}